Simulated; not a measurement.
{"formula": "LaNi9Si2", "space_group": "I4_1/amd", "property": "Bader charges", "method": {"name": "r²SCAN, with Bader's analysis of the density", "program": "our DFT code", "known_error": "In our tests on over 100 crystals, our DFT code's and VASP's mean charges of an element differed by 0.01 e in the median, and by about 0.3 e at most, in perchlorates, where our DFT code's match a calculation with all the electrons."}, "notes": ["Sites are numbered by element in the order of the structure's list, and are given only where an element's atoms differ by 0.05 e or more.", "A Bader charge is not an oxidation state: in a salt it's usually smaller, and in an alloy it also counts how the atoms share the space.", "Our own script averages the atoms' charges, and gives any maximum of the density on a bond between two like atoms of a non-metal or metalloid to those atoms.", "Electrons between the atoms, as in an electride, count as an atom's unless the density has a maximum there."], "structure": {"origin_choice": 2, "cell": {"a": 9.772, "c": 6.185}, "sites": [["La", "4a", 0, 0.75, 0.125], ["Ni", "4b", 0, 0.25, 0.375], ["Ni", "32i", 0.1254, 0.0462, 0.1901], ["Si", "8d", 0, 0, 0.5]], "relaxed_in": "r²SCAN", "starting_structure": "a calculated one from the Materials Project"}, "values": {"mean_charges_e": {"La": 1.55, "Ni": -0.26, "Si": 0.4}, "charges_of_unlike_sites_e": {"Ni1": -0.11, "Ni2": -0.28}, "mean_basin_volumes_Å3": {"La": 18.8, "Ni": 11.9, "Si": 11.0}}, "ground_state": {"method": "r²SCAN", "program": "our DFT code", "energy_above_hull_meV_per_atom": 0, "magnetic_order": "none"}, "run_times": {"this_property": ["Our DFT code, r²SCAN single point with Bader charges (24 atoms, 320 k-points): 41 s on 16 vCPUs (AMD EPYC)."]}}